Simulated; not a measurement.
{"formula": "CuInAl4Se8", "space_group": "C2", "property": "electric field gradients and quadrupole couplings", "method": {"name": "r²SCAN", "program": "dft", "known_error": "In our tests on 74 crystals, 83 quadrupole couplings of various elements lay typically 10% from the measured ones, and within 25% four times in five, though small ones can be far off."}, "notes": ["The gradients are for atoms at rest. Vzz is the tensor's principal value of largest size. A coupling is the size of eQVzz/h, for the isotope's tabulated quadrupole moment Q (Stone, IAEA, INDC(NDS)-0833, 2021). A site's number counts its element's sites in the structure's order.", "Spin–orbit coupling is left out, which can move the gradients at and beside In. In our tests it moved some heavy elements' by next to nothing, and Bi's in Bi₂Se₃ by over half.", "The remaining notes are on the crystal's structure and ground state.", "r²SCAN puts Cu's and Ag's filled d levels too high, so such a compound's gap is typically 0.6 to 1.1 eV too narrow, and can close."], "caution": "Some of these results are doubtful; see the notes after them.", "structure": {"cell": {"a": 7.99, "b": 10.883, "c": 7.978, "beta": 90.19}, "sites": [["Cu", "2a", 0, 0, 0], ["In", "2b", 0, 0.5038, 0.5], ["Al", "2a", 0, 0.5122, 0], ["Al", "2b", 0, 0.9911, 0.5], ["Al", "4c", 0.2408, 0.7522, 0.2392], ["Se", "4c", 0.0049, 0.3655, 0.233], ["Se", "4c", 0.0053, 0.8722, 0.7486], ["Se", "4c", 0.2315, 0.139, 0.4965], ["Se", "4c", 0.2495, 0.6289, 0.9953]], "relaxed_in": "r²SCAN", "starting_structure": "a guess, made by putting other elements into another crystal's structure, and relaxing or resizing it with learned potentials"}, "values": {"sites": {"Cu": {"Vzz_1e21_V_per_m2": 1.19, "asymmetry": 0.28, "Vzz_axis": "along b", "isotope": "63Cu", "quadrupole_coupling_size_MHz": 6.35, "highest_NQR_line_MHz": 3.21}, "In": {"Vzz_1e21_V_per_m2": 2.13, "asymmetry": 0.36, "isotope": "115In", "quadrupole_coupling_size_MHz": 39.8, "highest_NQR_line_MHz": 6.56}, "Al1": {"Vzz_1e21_V_per_m2": -1.58, "asymmetry": 0.95, "isotope": "27Al", "quadrupole_coupling_size_MHz": 5.61, "highest_NQR_line_MHz": 1.5}, "Al2": {"Vzz_1e21_V_per_m2": 1.57, "asymmetry": 0.92, "isotope": "27Al", "quadrupole_coupling_size_MHz": 5.55, "highest_NQR_line_MHz": 1.49}, "Al3": {"Vzz_1e21_V_per_m2": -1.52, "asymmetry": 0.79, "isotope": "27Al", "quadrupole_coupling_size_MHz": 5.39, "highest_NQR_line_MHz": 1.48}, "Se1": {"Vzz_1e21_V_per_m2": -17.7, "asymmetry": 0.58}, "Se2": {"Vzz_1e21_V_per_m2": -16.7, "asymmetry": 0.59}, "Se3": {"Vzz_1e21_V_per_m2": -18.5, "asymmetry": 0.54}, "Se4": {"Vzz_1e21_V_per_m2": -18.1, "asymmetry": 0.43}}}, "ground_state": {"method": "r²SCAN", "program": "dft", "energy_above_hull_meV_per_atom": 0, "magnetic_order": "none"}, "notes_on_the_results": {"notes": ["By Löwdin's projections, Cu's d orbitals hold 9.85 electrons, and dxy + dx²−y² − (dxz + dyz)/2 − dz² is +0.01, with z along the axis of Vzz. These counts move charge from anions to cations, so they compare only between sites with like neighbours, and to about 0.03 electron. A positive imbalance makes Vzz more positive, but uneven p orbitals, which aren't counted, often outweigh it.", "Where the asymmetry is near 1, Vzz's sign and axis say little."]}, "run_times": {"this_property": ["r²SCAN single point with electric field gradients (14 atoms, 128 k-points): 15 s on 16 vCPUs (AMD EPYC).", "r²SCAN single point (14 atoms, 128 k-points): 19 s on 16 vCPUs (AMD EPYC).", "Together these used 9.1 vCPU-minutes."]}}